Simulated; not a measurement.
{"formula": "C6H11NO2", "space_group": "P2_1/c", "property": "Bader charges", "method": {"name": "r²SCAN+rVV10, with Bader's analysis of the density", "program": "our DFT code", "known_error": "In our tests on over 100 crystals, our DFT code's and VASP's mean charges of an element differed by 0.01 e in the median, and by about 0.3 e at most, in perchlorates, where our DFT code's match a calculation with all the electrons."}, "notes": ["Sites are numbered by element in the order of the structure's list, and are given only where an element's atoms differ by 0.05 e or more.", "A Bader charge is not an oxidation state: in a salt it's usually smaller, and in an alloy it also counts how the atoms share the space.", "Our own script averages the atoms' charges, and gives any maximum of the density on a bond between two like atoms of a non-metal or metalloid to those atoms.", "The remaining notes are on the crystal's structure and ground state.", "In a crystal of molecules, the gap in r²SCAN+rVV10 was typically 35 to 45% narrower than by G₀W₀ in our tests."], "caution": "The crystal's structure or ground state is in some doubt; see the notes after the results.", "values": {"mean_charges_e": {"C": 0.41, "H": 0.12, "O": -1.24, "N": -1.33}, "charges_of_unlike_sites_e": {"C1": 0.58, "C2": -0.02, "C3": 0.37, "C4": 0.03, "C5": -0.02, "C6": 1.51, "H1": 0.01, "H2": 0.07, "H3": 0.04, "H4": 0.0, "H5": 0.0, "H6": 0.05, "H7": 0.5, "H8": 0.01, "H9": 0.03, "H10": 0.02, "H11": 0.62, "O1": -1.2, "O2": -1.28}, "mean_basin_volumes_Å3": {"C": 7.5, "H": 5.6, "O": 16.9, "N": 13.1}}, "structure": {"cell": {"a": 4.453, "b": 13.788, "c": 10.472, "beta": 106.94}, "sites": [["C", "4e", 0.0991, 0.2146, 0.1631], ["C", "4e", 0.0952, 0.7221, 0.4833], ["C", "4e", 0.1197, 0.1043, 0.1901], ["C", "4e", 0.1269, 0.077, 0.3311], ["C", "4e", 0.1849, 0.5305, 0.861], ["C", "4e", 0.2882, 0.6308, 0.5065], ["H", "4e", -0.0002, 0.5749, 0.7957], ["H", "4e", 0.0606, 0.2204, 0.9527], ["H", "4e", 0.0344, 0.7473, 0.2751], ["H", "4e", 0.0962, 0.5998, 0.1539], ["H", "4e", 0.1906, 0.5467, 0.9637], ["H", "4e", 0.2439, 0.7139, 1.0074], ["H", "4e", 0.2541, 0.5004, 0.4055], ["H", "4e", 0.3107, 0.1201, 0.4003], ["H", "4e", 0.3309, 0.0765, 0.1685], ["H", "4e", 0.4085, 0.5537, 0.8475], ["H", "4e", 0.4249, 0.197, 0.7644], ["O", "4e", 0.3985, 0.2426, 0.6901], ["O", "4e", 0.4718, 0.1152, 0.8985], ["N", "4e", 0.1606, 0.568, 0.4092]], "relaxed_in": "r²SCAN+rVV10", "starting_structure": "a measured one from the Crystallography Open Database"}, "ground_state": {"method": "r²SCAN+rVV10", "program": "our DFT code", "energy_above_hull_meV_per_atom": 103, "magnetic_order": "none"}, "notes_on_the_results": {"notes": ["The remaining notes are on the crystal's structure and ground state.", "Its volume ends 8% smaller than in the measured structure from which it began. The calculation leaves out thermal and zero-point expansion.", "Another structure of this formula, a measured one (COD 4505016) in space group P-1, made of separate C₆H₁₁O₂N molecules whose atoms are bonded differently, lies 16 meV per atom below the crystal."]}, "run_times": {"this_property": ["Our DFT code, r²SCAN+rVV10 single point with Bader charges (80 atoms, 72 k-points): 18 s on 16 vCPUs (AMD EPYC)."]}}